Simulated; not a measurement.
{"formula": "Mn4Fe2SnSi", "space_group": "P-4m2", "property": "magnetocrystalline anisotropy and orbital moments", "method": {"name": "r²SCAN with spin–orbit coupling, in the projected form, by second variation, summed by tetrahedra", "program": "dft", "known_error": "On 20 ferromagnetic metals in our tests, given their measured structures and orders, it had the measured easy direction for 16 and the anisotropy constant within a factor of two for 10, but another order can reverse its sign. r²SCAN has no unique form for spins that can tilt. On 60 random magnets with small cells, in the DFT code but with smearing, older PAW data and coarser k-meshes, the spin–orbit part in its multicollinear form, which we trust less, differed from the projected form's by a median of 21%, and had the other sign for 6. In the projected form, second variation came within 10% of self-consistent runs for 56 of the 58 of those that had both."}, "notes": ["These values belong to the calculated collinear order, which may well not be the real one, and another order would have others.", "The anisotropy is for 0 K, and includes the dipolar energy. We haven't tested the orbital moments against measurements.", "The remaining notes are on the crystal's structure and ground state.", "r²SCAN puts the magnetic metals Cr, Fe and Co too low in energy beside many of their compounds, so one that has been made can seem unstable, most of all where that element is among its competing phases.", "A non-collinear magnetic order, of which none was calculated, may be lower.", "r²SCAN can give a metal moments that are too large, or that the real one lacks, and can choose the wrong order.", "r²SCAN's large moments on Mn made several metals' volumes over 5% too large in our tests."], "caution": "The crystal's structure or ground state is in some doubt; see the notes after the results.", "structure": {"cell": {"a": 3.876, "c": 7.384}, "sites": [["Mn", "1a", 0, 0, 0], ["Mn", "1c", 0.5, 0.5, 0.5], ["Mn", "2g", 0, 0.5, 0.2699], ["Fe", "2g", 0, 0.5, 0.7268], ["Sn", "1b", 0.5, 0.5, 0], ["Si", "1d", 0, 0, 0.5]], "relaxed_in": "r²SCAN", "starting_structure": "a calculated one from the Open Quantum Materials Database"}, "values": {"anisotropy_constant_MJ_per_m3": 0.39, "anisotropy_energy_meV_per_magnetic_atom": 0.045, "easy_axis": "b", "hard_axis": "c", "direction_is_clear_of_the_k_point_error": true, "orbital_moments_μB": {"spins along b": {"Mn1": 0.016, "Mn2": 0.013, "Mn3": 0.01, "Fe": 0.05, "Sn": 0.001}, "spins along a": {"Mn1": 0.014, "Mn2": 0.011, "Mn3": 0.013, "Fe": 0.049, "Sn": 0.002}}}, "ground_state": {"method": "r²SCAN", "program": "dft", "energy_above_hull_meV_per_atom": 84, "magnetic_order": "ferrimagnetic", "kind_of_order_is_decided_in_this_method": false}, "notes_on_the_results": {"notes": ["In the calculated order, spins are opposed in half of the Fe–Mn2 pairs at 2.56 Å and in half of the Mn2–Mn3 pairs at 2.58 Å. An element's sites are numbered as they come in the structure. The real crystal's pattern can be another.", "Spin–orbit coupling is added to the collinear state by second variation. In r²SCAN the spin moments within atomic spheres are Mn1 −3.63; Mn2 3.37; Mn3 3.45 and −3.31; Fe 2.73 and −2.42; Sn 0.05 μB. The magnetic atoms are taken to be those of Mn1, Mn2, Mn3 and Fe.", "The easiest direction is b. Spins along a cost 0.045 meV per magnetic atom more, and along c, the hardest, 0.149. The barrier between the first two is K = 0.391 MJ/m³, to within about 0.041 from the k-points and how they are summed. The order has less symmetry than the crystal, and these directions are for one of its domains.", "In meV per magnetic atom, the energy along a less that along b is made of +0.0273 from spin–orbit coupling in second variation with smearing, +0.0019 from removing the smearing and +0.0159 from the dipolar fields between the atoms (without a sample's shape). Half the change in each element's spin–orbit energy is Mn −0.0062, Fe +0.0297, Sn +0.0031, Si −0.0008. That splits what two elements cause together equally between them, and would add up to the first part if second order were exact.", "Orbital moments are means over a site's atoms, projected on orthogonalised (Löwdin) atomic orbitals, in second variation, and positive where parallel to the atom's spin.", "The dipolar part is summed over the spin density of the run without spin–orbit coupling. It leaves out each atom's field on itself, taking an atom to be all the points that lie nearest to it. With touching spheres as the atoms, it would be +0.0168 meV per magnetic atom, in place of +0.0159.", "In its projected form, r²SCAN sees the spin density only along the direction that is being tested, so a tilt of the spins away from that direction has no exchange field.", "The finest k-mesh has 3,920 points. The directions' energies are summed on it by tetrahedra, which have no smearing but converge more slowly with the k-mesh. The density, the spin and orbital moments and the elements' shares have a Gaussian smearing of 0.1 eV. The PAW data and the cutoff, of 561 eV, are the defaults of the DFT code.", "The remaining notes are on the crystal's structure and ground state.", "The crystal's relaxation moved far from the starting structure.", "In its magnetic order, a distortion strains the crystal by up to 2.7% and shifts atoms by up to 0.06 Å, which is averaged out in the structure that is given."]}, "run_times": {"this_property": ["r²SCAN single point (8 atoms, 490 k-points, spin-polarised): 68 s on 4 vCPUs (Intel Xeon).", "NumPy and SciPy, dipolar sum over the spin density: 5 s on 4 vCPUs (Intel Xeon).", "r²SCAN single point with force-theorem magnetic anisotropy, continued from the converged state (8 atoms, 490 k-points, 3,920-point k-mesh for the non-self-consistent bands, spin-polarised): 10 min on 4 vCPUs (Intel Xeon).", "Together these used 47 vCPU-minutes."]}}